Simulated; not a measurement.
{"formula": "Fe2CoSi", "space_group": "F-43m", "property": "relaxed structure and ground state", "method": {"name": "PBE0", "program": "dft", "in_general": "The crystal is relaxed with density functional theory in a plane-wave PAW code, using PBE0, a hybrid functional with a quarter of exact exchange, with spin. DFT starts from a learned potential's guess (PET-MAD or PET-OMat) where that lies near the starting structure, and from the starting structure too where the guess goes far. A few collinear magnetic orders are tried wherever a moment survives, and the relaxation keeps the starting symmetry unless such an order lowers it. All this is at 0 K, for perfectly ordered crystals, without zero-point energy, spin–orbit coupling, a Hubbard U or long-range dispersion forces. Here r²SCAN relaxes each crystal first and searches its magnetic orders. PBE0 then relaxes it again on a coarser k-mesh, and its energy is corrected to the usual mesh by the change that r²SCAN shows between the two. In HSE06, where we tested it, that leaves an error of about 2 meV per atom in an insulator, and up to 20 in a metal. Where both functionals give a crystal no moments and a gap of over 0.15 eV, and r²SCAN shows that the coarser mesh displaces its structure, that is corrected in the same way.", "caveats": ["In a magnetic alloy or element, PBE0 has several states of the d orbitals, and one of lower symmetry may lie below this one. In our tests in HSE06 one did in four of eight such metals, by 0.04 to 0.21 eV per atom. Opposed spins can themselves lower the symmetry and reach such a state, so the difference between the two orders may be off by as much.", "The hcp Co that was compared keeps the crystal's symmetry. In our tests in HSE06, a state of its d orbitals with lower symmetry lay up to 0.11 eV per atom below that, though still above fcc Co."]}, "notes": ["In a magnetic alloy or element, PBE0 has several states of the d orbitals, and one of lower symmetry may lie below this one. In our tests in HSE06 one did in four of eight such metals, by 0.04 to 0.21 eV per atom. Opposed spins can themselves lower the symmetry and reach such a state, so the difference between the two orders may be off by as much.", "PBE0 began from r²SCAN's result, and ran on a coarser k-mesh. Its energy is corrected to the usual mesh by the change that r²SCAN shows between the two, which in a metal leaves it uncertain by 5 to 20 meV per atom.", "The hcp Co that was compared keeps the crystal's symmetry. In our tests in HSE06, a state of its d orbitals with lower symmetry lay up to 0.11 eV per atom below that, though still above fcc Co."], "structure": {"cell": {"a": 5.712}, "sites": [["Fe", "4a", 0, 0, 0], ["Fe", "4c", 0.25, 0.25, 0.25], ["Co", "4b", 0.5, 0.5, 0.5], ["Si", "4d", 0.75, 0.75, 0.75]], "relaxed_in": "PBE0", "starting_structure": "a calculated one from the Materials Project", "before_relaxation": {"space_group": "F-43m", "cell": {"a": 5.559}, "sites": [["Fe", "4a", 0, 0, 0], ["Fe", "4c", 0.25, 0.25, 0.25], ["Co", "4b", 0.5, 0.5, 0.5], ["Si", "4d", 0.75, 0.75, 0.75]]}}, "values": {"volume_Å3_per_atom": 11.65, "density_g_per_cm3": 7.08, "formation_energy_eV_per_atom": -0.218, "band_gap_eV": 0.0, "magnetic_order": "antiferromagnetic", "net_spin_moment_μB_per_formula_unit": 0.0, "largest_atomic_spin_moment_μB": 3.08}, "notes_on_the_results": {"notes": ["Relaxed Fe₂CoSi: space group F-43m, 4 atoms in the primitive cell, 11.65 Å³ per atom, 7.08 g/cm³", "Neighbours: Fe1 has 4 Fe at 2.47 Å, 4 Si at 2.47 Å and 6 Co at 2.86 Å. Fe2 has 4 Co at 2.47 Å, 4 Fe at 2.47 Å and 6 Si at 2.86 Å. Co has 10 Fe (4 at 2.47 and 6 at 2.86 Å) and 4 Si at 2.47 Å. Si has 10 Fe (4 at 2.47 and 6 at 2.86 Å) and 4 Co at 2.47 Å.", "Formation energy: −0.218 eV per atom, from ferromagnetic bcc Fe (space group Im-3m), ferromagnetic fcc Co (space group Fm-3m; PBE0 puts this form 130 meV per atom lower than hcp Co) and Si (space group Fd-3m).", "Magnetism: antiferromagnetic, with no net moment. Spins are opposed in 1/4 of the Co–Fe2 pairs at 2.47 Å and in 1/4 of the Fe1–Fe2 pairs at 2.47 Å. The moments within atomic spheres, whose radii are about 0.4 of each atom's shortest bond and so grow with it, are Fe1 ±2.59, Fe2 ±3.07, Co ±1.66 μB. r²SCAN searched the magnetic orders from 17 collinear starts, and its best with opposed spins was then relaxed in PBE0, as were parallel spins. In PBE0 it lies 29 meV per Fe or Co atom below them, give or take 27 on these k-meshes. In r²SCAN itself, the best order with opposed spins lies 127 meV per Fe or Co atom above parallel spins.", "This order strains the crystal by up to 2.4% and shifts atoms by up to 0.04 Å, which is averaged out in the structure above.", "r²SCAN had relaxed the crystal to 10.78 Å³ per atom.", "Band gap (PBE0): none, so it is a metal."]}, "run_times": {"this_calculation": ["The learned potential PET-OMat, first guess at the structure, which DFT may not use (4 atoms): 11 s on 4 vCPUs (AMD EPYC).", "r²SCAN single point, 15 runs: from 3 s (4 atoms, 9×9×9 k-mesh, light settings) to 1.8 min (16 atoms, 500 k-points, spin-polarised) on 4 vCPUs, summing to 6.0 min.", "r²SCAN single point (8 atoms, 512 k-points, spin-polarised, light settings): 3 s on one H100 GPU.", "r²SCAN single point (8 atoms, 1,323 k-points, spin-polarised): 18 s on 16 vCPUs (Intel Xeon).", "r²SCAN relaxation, 2 runs (spin-polarised, 7 steps): 4 s (4 atoms, 1,024 k-points) and 5 s (16 atoms, 210 k-points) on one H100 GPU.", "r²SCAN relaxation (4 atoms, 17×17×17 k-mesh, spin-polarised, 6 steps): 11 s on 16 vCPUs (Intel Xeon).", "r²SCAN relaxation, 3 runs (8 atoms, spin-polarised): from 22 s (500 k-points, 5 steps) to 3.0 min (490 k-points, 7 steps) on 4 vCPUs, summing to 3.9 min.", "r²SCAN single point, 9 runs (spin-polarised): from 6 s (4 atoms, 9×9×9 k-mesh, light settings) to 6.5 min (8 atoms, 512 k-points, light settings) on 4 vCPUs, summing to 14 min.", "r²SCAN single point (8 atoms, 512 k-points, spin-polarised, light settings): 1.8 min on 16 vCPUs (Intel Xeon).", "r²SCAN single point, with its SCF unconverged (8 atoms, 512 k-points, spin-polarised, light settings): 2.8 min on 4 vCPUs (AMD EPYC 9R45).", "PBE0 single point, 6 runs (spin-polarised): from 47 s (4 atoms, 8×8×8 k-mesh) to 16 min (8 atoms, 256 k-points) on 16 vCPUs, summing to 31 min.", "PBE0 relaxation, 2 runs (spin-polarised): 5.8 min (4 atoms, 8×8×8 k-mesh, 6 steps) and 25 min (8 atoms, 256 k-points, 7 steps) on 16 vCPUs.", "Together these used 19 vCPU-hours and 12 s of an H100."]}}